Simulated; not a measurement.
{"formula": "Sr5Pd2In", "space_group": "I4/mcm", "property": "relaxed structure and formation energy", "method": {"name": "r²SCAN", "program": "dft", "known_error": "On alloys and other crystals with few anions or none in our tests, it missed measured formation enthalpies by 0.05 eV per atom and volumes by 1.5% on average. Its competing phases and elements may have used any of our builds. Put on one zero, their energies agreed within 0.13 meV per atom in nine of ten, but about one magnetic run in fifty ended in another state."}, "notes": ["A learned potential took the relaxation's first steps, and DFT finished it. No distortion of lower symmetry was looked for, except any that an order of spins or orbitals brings, so the crystal may be unstable against one.", "The hull is built from a list of measured and predicted phases of these elements, in the same method. Most of those were relaxed by a learned potential and then loosely by DFT, which in a few left the potential's cell as it was.", "In our tests the cohesive energies of 22 transition metals missed by 0.4 eV per atom on average, and a compound carries its elements' errors in proportion.", "The states at the Fermi level are averaged over about 0.1 eV.", "A label such as Sr1 counts that element's sites, in the structure's order.", "The formation energy is relative to fcc Sr (ferromagnetic in r²SCAN, unlike the real metal; the moments lower that metal by about 8 meV per Sr atom), fcc Pd (ferromagnetic in r²SCAN, unlike the real metal; the moments lower that metal by about 10 meV per Pd atom) and tetragonal In.", "Our list of phases has no other structure of this formula, so none was compared."], "values": {"formation_energy_eV_per_atom": -0.526, "energy_above_hull_meV_per_atom": 0, "cohesive_energy_eV_per_atom": 2.97, "band_gap_eV": 0.0, "states_at_fermi_level_per_eV_per_atom": 0.32, "unenhanced_sommerfeld_coefficient_mJ_per_K2_per_mol_of_atoms": 0.75, "density_g_per_cm3": 4.7, "volume_Å3_per_atom": 33.82, "magnetic_order": "none", "dimensions_of_bonding": 3, "is_polar": false, "nearest_neighbours_Å": {"Pd–Pd": 2.82, "Sr–Pd": 3.23, "Sr–In": 3.57}, "neighbours": {"Sr1": "4 Pd at 3.34 Å, 8 Sr at 3.75 Å and 2 In at 3.86 Å", "Sr2": "3 Pd (2 at 3.23 and 1 at 3.26 Å), 2 In at 3.57 Å and 4 Sr (2 at 3.75, 1 at 3.99 and 1 at 4.03 Å)", "Pd": "1 Pd at 2.82 Å and 8 Sr (4 at 3.23, 2 at 3.26 and 2 at 3.34 Å)", "In": "10 Sr (8 at 3.57 and 2 at 3.86 Å)"}, "lowest_mixture_of_other_formulas": [{"formula": "Sr3Pd2", "space_group": "R-3", "share_of_atoms": 0.529, "formation_energy_eV_per_atom": -0.538, "structure_is_by_analogy": true}, {"formula": "Sr28In11", "space_group": "Imm2", "share_of_atoms": 0.375, "formation_energy_eV_per_atom": -0.388, "structure_is_from": "the Materials Project"}, {"formula": "Sr2Pd2In", "space_group": "C2/c", "share_of_atoms": 0.096, "formation_energy_eV_per_atom": -0.71, "structure_is_from": "the Materials Project"}], "energy_above_that_mixture_meV_per_atom": -28}, "structure": {"cell": {"a": 8.375, "c": 15.43}, "sites": [["Sr", "4c", 0, 0, 0], ["Sr", "16l", 0.1702, 0.6702, 0.136], ["Pd", "8h", 0.3808, 0.8808, 0], ["In", "4a", 0, 0, 0.25]], "relaxed_in": "r²SCAN", "before_relaxation": {"source": "a calculated one from the Alexandria database", "space_group": "I4/mcm", "cell": {"a": 8.42, "c": 15.436}, "sites": [["Sr", "4c", 0, 0, 0], ["Sr", "16l", 0.1686, 0.6686, 0.136], ["Pd", "8h", 0.3777, 0.8777, 0], ["In", "4a", 0, 0, 0.25]]}}, "notes_on_the_results": {"notes": ["The relaxed crystal is itself among the listed phases, one from Alexandria.", "No moments survive from a start with parallel spins."]}, "run_times": {"relaxation_and_ground_state": ["The learned potential PET-MAD, first guess at the structure, which DFT may not use (16 atoms): 11 s on 4 vCPUs (AMD EPYC).", "r²SCAN single point, 3 runs (16 atoms): from 13 s (75 k-points, light settings) to 42 s (16 k-points, spin-polarised) on 4 vCPUs (AMD EPYC), summing to 80 s.", "r²SCAN single point (16 atoms, 200 k-points): 11 s on 16 vCPUs (AMD EPYC).", "r²SCAN relaxation (16 atoms, 75 k-points, 5 steps): 14 s on 16 vCPUs (AMD EPYC).", "r²SCAN single point with band energies (16 atoms, 5×5×5 k-mesh, bands at 61 k-points): 19 s on 16 vCPUs (AMD EPYC).", "Together these used 18 vCPU-minutes."]}}